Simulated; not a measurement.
{"formula": "CoMoTeO6", "space_group": "P2_12_12", "property": "vacancy", "of": {"defect": "O vacancy", "site": ["O", "4c", 0.2194, 0.3181, 0.1098], "charge": 0}, "method": {"name": "r²SCAN+U+rVV10 (U = 2.3 eV on Co and 2.7 eV on Mo) supercell, relaxed in a fixed cell", "program": "dft", "known_error": ""}, "notes": ["It is in an antiferromagnetic supercell of 72 atoms that repeats every 10.2 Å.", "With a U, the energy of elemental O has a shift that is fitted to measured formation enthalpies.", "In the compound the chemical potential of O is at most its element's, and wherever it is lower, the vacancy costs less by as much.", "Only the neutral defect was calculated, though in a crystal with a gap a charged one may cost less.", "An element's sites are numbered in the order in which the structure lists them.", "The values leave out spin–orbit coupling.", "The remaining notes are on the crystal's structure and ground state.", "In our tests on oxides, the gap in r²SCAN with a U missed measured ones by 0.5 eV on average, and was about as often too wide as too narrow.", "r²SCAN+U+rVV10 can choose the wrong magnetic order, or give one to a crystal that really has none."], "caution": "Some of these results are doubtful; see the notes after them.", "structure": {"cell": {"a": 5.058, "b": 5.218, "c": 8.758}, "sites": [["Co", "2a", 0, 0, 0.0232], ["Mo", "2b", 0, 0.5, 0.6912], ["Te", "2b", 0, 0.5, 0.25], ["O", "4c", 0.1574, 0.7108, 0.5722], ["O", "4c", 0.2194, 0.3181, 0.1098], ["O", "4c", 0.2451, 0.8143, 0.2033]], "relaxed_in": "r²SCAN+U+rVV10 (U = 2.3 eV on Co and 2.7 eV on Mo)", "starting_structure": "a measured one from the Crystallography Open Database"}, "values": {"formation_energy_with_its_atom_put_in_its_element_eV": 3.73, "element_as": "O₂'s fitted energy", "change_of_net_moment_muB": 0.0}, "ground_state": {"method": "r²SCAN+U+rVV10", "program": "dft", "energy_above_hull_meV_per_atom": 12, "magnetic_order": "antiferromagnetic"}, "notes_on_the_results": {"notes": ["Those differ slightly, which adds to the error of any difference between the runs, and can by itself fail a check.", "Of the sites that DFT relaxed, the cheapest is O2.", "Relaxing moves the nearest atoms: 1 Te by 0.29 Å inwards; 2 Co by 0.05 to 0.24 Å outwards.", "The crystal's gap in r²SCAN+U+rVV10 is 2.72 eV, and the vacancy leaves 2.0 electrons in it, about 1.0 eV above the valence band.", "Taken as a simple anion's, the vacancy frees two electrons. A U can hold them on single atoms, so relaxations were started with them on chosen atoms, and with none chosen. In the lowest, no single atom with a U takes up much of them. Every start ended in that state. Other placements may be lower.", "A learned potential (PET-OMat) gave DFT its first guesses. It also pushed the atoms around this vacancy to look for other minima, and the lowest that it reached in that way led DFT to a higher form. Also relaxed: O1 from a pushed guess, 0.20 eV higher (its largest move is O's 0.32 Å and its highest filled level lies about 0.6 eV above the valence band); O3, 0.42 eV higher (its largest move is Te's 0.47 Å, its shortest new contact is Mo–Te at 3.08 Å and its highest filled level lies about 0.4 eV above the valence band); O2 from a pushed guess, 0.94 eV higher (its largest move is O's 2.17 Å, its shortest new contact is O–Te at 2.01 Å and its highest filled level lies about 1.0 eV above the valence band)."]}, "run_times": {"this_property": ["The learned potential PET-OMat, relaxations of a supercell with a vacancy (71 atoms, 3 defect positions): 3.2 min on 16 vCPUs (AMD EPYC).", "r²SCAN+U+rVV10 single point, 2 runs (71 atoms, 9 k-points, spin-polarised): 22 to 31 min each on 16 vCPUs (AMD EPYC).", "r²SCAN+U+rVV10 relaxation in a fixed cell, 16 runs (9 k-points, spin-polarised): from 98 s (71 atoms, 6 steps) to 7.2 min (71 atoms, 21 steps) on 16 vCPUs (AMD EPYC), summing to 57 min.", "r²SCAN+U+rVV10 single point (18 atoms, 36 k-points, spin-polarised): 31 s on 4 vCPUs (AMD EPYC).", "r²SCAN+U+rVV10 single point, 5 runs (spin-polarised): from 14 s (18 atoms, 64 k-points) to 3.0 min (71 atoms, 9 k-points) on 16 vCPUs (AMD EPYC), summing to 6.7 min.", "r²SCAN+U+rVV10 single point, with its SCF unconverged (71 atoms, 9 k-points, spin-polarised): 15 min on 16 vCPUs (AMD EPYC).", "Together these used 36 vCPU-hours.", "Its runs, timed or not, include those on the perfect crystal, but not any shared ones behind its element's energy."]}}